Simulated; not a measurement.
{"formula": "Cs2Cd3Te4", "space_group": "Ibam", "property": "relaxed structure and ground state", "method": {"name": "PBE0", "program": "dft", "in_general": "The crystal is relaxed with density functional theory in a plane-wave PAW code, using PBE0, a hybrid functional with a quarter of exact exchange, with spin. DFT starts from a learned potential's guess (PET-MAD or PET-OMat) where that lies near the starting structure, and from the starting structure too where the guess goes far. A few collinear magnetic orders are tried wherever a moment survives, and the relaxation keeps the starting symmetry unless such an order lowers it. All this is at 0 K, for perfectly ordered crystals, without zero-point energy, spin–orbit coupling, a Hubbard U or long-range dispersion forces. Here r²SCAN relaxes each crystal first and searches its magnetic orders. PBE0 then relaxes it again on a coarser k-mesh, and its energy is corrected to the usual mesh by the change that r²SCAN shows between the two. In HSE06, where we tested it, that leaves an error of about 2 meV per atom in an insulator, and up to 20 in a metal. Where both functionals give a crystal no moments and a gap of over 0.15 eV, and r²SCAN shows that the coarser mesh displaces its structure, that is corrected in the same way.", "caveats": ["Spin–orbit coupling, which is left out, may narrow this gap. In our tests on 257 tellurides, pooled over methods from PBE and r²SCAN to hybrids and G₀W₀, it took 0.2 eV off the gap in the median, and up to 0.6."]}, "values": {"volume_Å3_per_atom": 39.77, "density_g_per_cm3": 5.17, "formation_energy_eV_per_atom": -0.877, "band_gap_eV": 3.06, "least_direct_gap_eV": 3.06, "magnetic_order": "none"}, "structure": {"cell": {"a": 6.851, "b": 13.295, "c": 15.717}, "sites": [["Cs", "8j", 0.2317, 0.3774, 0], ["Cd", "4a", 0, 0, 0.25], ["Cd", "8g", 0, 0.2736, 0.25], ["Te", "16k", 0.2223, 0.8679, 0.3563]], "relaxed_in": "PBE0", "starting_structure": "a measured one from the Crystallography Open Database", "before_relaxation": {"space_group": "Ibam", "cell": {"a": 6.667, "b": 13.01, "c": 15.39}, "sites": [["Cs", "8j", 0.2312, 0.378, 0], ["Cd", "4a", 0, 0, 0.25], ["Cd", "8g", 0, 0.2719, 0.25], ["Te", "16k", 0.2264, 0.8697, 0.3593]]}}, "measured": ["Measured at an unlisted temperature: a = 6.667 Å, b = 13.010 Å and c = 15.390 Å (Narducci and Ibers, Journal of Alloys and Compounds 306, 170, 2000; COD 1521662). The relaxed volume is 7.2% larger. In the measured cell, the relaxed fractional coordinates put every atom within 0.06 Å of its measured place."], "notes_on_the_results": {"notes": ["Relaxed Cs₂Cd₃Te₄: space group Ibam, 18 atoms in the primitive cell, 39.77 Å³ per atom, 5.17 g/cm³", "Neighbours: Cs has 8 Te at 3.97 to 4.16 Å [CsTe₈ cube]. Cd1 has 4 Te at 2.86 Å [CdTe₄ tetrahedron, angles 104 to 116°]. Cd2 has 4 Te (2 at 2.83 and 2 at 2.94 Å) and 2 Cd at 3.48 Å [CdTe₄ tetrahedron, angles 100 to 127°]. Te has 3 Cd (1 at 2.83, 1 at 2.86 and 1 at 2.94 Å) and 4 Cs at 3.97 to 4.16 Å.", "Formation energy: −0.877 eV per atom, from bcc Cs (space group Im-3m), hcp Cd (space group P6_3/mmc) and trigonal Te (space group P3_121).", "Magnetism: no moments.", "r²SCAN had relaxed the crystal to 39.45 Å³ per atom.", "Band gap (PBE0): 3.06 eV, direct, at Γ. Spin–orbit coupling, which is left out, may narrow this gap. In our tests on 257 tellurides, pooled over methods from PBE and r²SCAN to hybrids and G₀W₀, it took 0.2 eV off the gap in the median, and up to 0.6. On this structure r²SCAN's gap is 2.16 eV, and direct."]}, "run_times": {"this_calculation": ["r²SCAN single point, 2 runs (18 atoms): 36 s (16 k-points) and 1.8 min (24 k-points, spin-polarised) on 4 vCPUs (Intel Xeon).", "r²SCAN single point (18 atoms, 72 k-points): 13 s on 16 vCPUs (Intel Xeon).", "r²SCAN relaxation, 2 runs (18 atoms): 9 s (72 k-points, 2 steps) and 13 s (24 k-points, 5 steps) on 16 vCPUs (AMD EPYC).", "PBE0 relaxation (18 atoms, 16 k-points, 4 steps): 2.1 min on 32 vCPUs (AMD EPYC).", "r²SCAN single point with band energies (18 atoms, 24 k-points, bands at 29 k-points): 15 s on 16 vCPUs (Intel Xeon).", "r²SCAN single point with band energies (18 atoms, 24 k-points, bands at 4 k-points): 37 s on 4 vCPUs (Intel Xeon).", "PBE0 single point with band energies (18 atoms, 12 k-points, bands at 1 k-point): 53 s on 32 vCPUs (Intel Xeon).", "Together these used 2.0 vCPU-hours."]}}